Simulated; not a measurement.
{"material": "3 layers of MoS₂, stacked as AbA CaC AcA", "series": ["3 layers of MoS₂: the stacking changes"], "method": "Plane-wave PAW DFT in VASP, with static nuclei and a dipole correction, for a free-standing stack. It's relaxed in r²SCAN+rVV10 at 380 eV and 12×12 k-points, and again in each of rev-vdW-DF2, optB86b-vdW and LDA, on that method's own lattice. The lattice is the lone layer's. HSE06-D3(BJ) gives single points on the r²SCAN+rVV10 structures, at 350 eV and 9×9 k-points. Levels are generalised Kohn–Sham ones, on the mesh and the lines of symmetry, or for HSE06 on its mesh and at the main method's edges and valleys. Spin–orbit coupling is left out unless it's named, and starts with spin were tried in r²SCAN+rVV10. Each layer's type of structure is assumed, and it may never have been made in that form. The stacking is chosen, and keeps its threefold symmetry. It needn't be the lowest. The FFT grids are set by hand, so that compared runs share them, and VASP warns wherever one is under its accurate size.", "definitions": "A stacking's letters are its planes' sites from the bottom, with capitals for the anions and a space between layers. Two layers are parallel if the sites run the same way from the first plane of each to its second. The binding energy is against the layers alone on the same lattice, per area of one interface, and a spacing is between the facing planes of atoms. The potential's step is the electrostatic potential in the vacuum above less that below, and so is positive where the dipole points up. An electron's vacuum level is that much higher below than above. The polarisation is the dipole per area, which is ε₀ times the step. The moved electrons are those that cross the middle of a gap as the layers are put together.", "known_errors": ["Against measurements, r²SCAN+rVV10's mean absolute error, as a share of their mean, is 16% for the steps of BN's and four dichalcogenides' parallel stacks of 2 to 6 layers (chiefly Wang et al., arXiv:2108.07659, and Cao et al., arXiv:2407.20303; 14 values, mostly too low; 18% in changes between like cases, with 13 of 16 the right way; mark met); 0.3% for hexagonal layers' lattice constants, against their bulk crystals' (11 values, mostly too high; 2.2% in changes between like cases, with 53 of 53 the right way; mark met); 1.6% for the distances between layers' middles, against their bulk crystals' (13 values, mostly too high; 3.4% in changes between like cases, with 67 of 67 the right way; mark met). The marks are our own, and were set beforehand.", "r²SCAN+rVV10's steps are 10% off measured ones in bilayers and 20% in thicker stacks, for BN and dichalcogenides. It puts MoS₂'s above those of WS₂, MoSe₂ and WSe₂, where the one study of all four puts it lowest.", "The LDA has no long-range dispersion. Its binding energies in an early sample of bilayers differ from r²SCAN+rVV10's by 34% (144 cases, mostly below, and 50% at worst).", "Band edges and gaps weren't checked against measurements. These methods' gaps, HSE06's included, are usually under a free layer's quasiparticle gap."], "layers": [{"layer": "MoS₂", "structure": "trigonal prismatic (H)", "r²SCAN+rVV10": {"own_lattice_constant_A": 3.171, "strain_percent": 0.0, "size_of_its_own_step_V": 0.0}}], "each_layer_against_the_one_below": ["parallel", "antiparallel"], "lattice_constant_A": {"r²SCAN+rVV10": 3.171, "rev-vdW-DF2": 3.163, "optB86b-vdW": 3.161, "LDA": 3.12}, "binding_energy_meV_per_A2": {"r²SCAN+rVV10": 22.01, "LDA": 12.82}, "spacings_from_the_bottom_A": {"r²SCAN+rVV10": [3.101, 3.12], "rev-vdW-DF2": [3.019, 3.043], "optB86b-vdW": [3.039, 3.06], "LDA": [2.895, 2.929]}, "potential's_step_mV": {"r²SCAN+rVV10": 55.5, "rev-vdW-DF2": 62.9, "optB86b-vdW": 59.1, "LDA": 83.4, "HSE06-D3(BJ)": 50.8}, "methods_agree_on_its_sign": "yes", "polarisation_pC_per_m": {"r²SCAN+rVV10": 0.491, "rev-vdW-DF2": 0.557, "optB86b-vdW": 0.523, "LDA": 0.738, "HSE06-D3(BJ)": 0.45}, "rise_of_the_mean_potential_at_the_atoms_from_each_layer_to_the_next_mV": {"r²SCAN+rVV10": [61.4, -7.4], "rev-vdW-DF2": [69.7, -8.8], "rev-vdW-DF2 with spin–orbit coupling": [69.6, -8.8], "optB86b-vdW": [64.9, -7.8], "LDA": [93.6, -13.5], "HSE06": [55.9, -6.4]}, "electrons_moved_up_across_each_gap_1e12_per_cm2": {"r²SCAN+rVV10": [-1.78, 0.1]}, "gap_eV": {"r²SCAN+rVV10": 1.196, "rev-vdW-DF2": 1.062, "rev-vdW-DF2 with spin–orbit coupling": 1.046, "optB86b-vdW": 1.094, "LDA": 0.941, "HSE06": 1.605}, "valence_and_conduction_edges_against_the_vacuum_above_eV": {"r²SCAN+rVV10": [-5.582, -4.386], "rev-vdW-DF2": [-5.587, -4.525], "rev-vdW-DF2 with spin–orbit coupling": [-5.584, -4.538], "optB86b-vdW": [-5.561, -4.467], "LDA": [-5.48, -4.539], "HSE06": [-5.825, -4.22]}, "their_places": {"r²SCAN+rVV10": ["Γ, with 27%, 56% and 17% on the layers from the bottom", "K, with 0%, 100% and 0% on the layers from the bottom"], "rev-vdW-DF2 with spin–orbit coupling": ["Γ, with 28%, 57% and 16% on the layers from the bottom", "0.53 of the way from Γ to K, with 18%, 55% and 27% on the layers from the bottom"], "HSE06": ["Γ, with 26%, 57% and 17% on the layers from the bottom", "K, with 0%, 100% and 0% on the layers from the bottom"]}, "r²SCAN+rVV10_structure": {"cell_A": [[2.7463, -1.5856, 0.0], [2.7463, 1.5856, 0.0], [0.0, 0.0, 30.0]], "fractional_positions": {"S": "0.0000 0.0000 0.2406; 0.0000 0.0000 0.3445; 0.6667 0.6667 0.4478; 0.6667 0.6667 0.5517; 0.0000 0.0000 0.6557; 0.0000 0.0000 0.7597", "Mo": "0.3333 0.3333 0.2925; 0.0000 0.0000 0.4998; 0.6667 0.6667 0.7077"}}, "run_times": ["r²SCAN+rVV10 relaxation in VASP, 3 runs (3 atoms): 57 to 117 s each on 8 vCPUs (AMD EPYC, Intel Xeon).", "r²SCAN+rVV10 relaxation in VASP (9 atoms): 354 s on 16 vCPUs (AMD EPYC).", "r²SCAN+rVV10 single point and bands in VASP (9 atoms): 267 s on 16 vCPUs (Intel Xeon).", "rev-vdW-DF2 relaxation in VASP, 3 runs (3 to 9 atoms): 40 to 249 s each on 8 vCPUs (AMD EPYC, Intel Xeon).", "rev-vdW-DF2 single point and bands in VASP (9 atoms): 134 s on 16 vCPUs (AMD EPYC).", "rev-vdW-DF2 single point and bands with spin–orbit coupling in VASP (9 atoms): 566 s on 32 vCPUs (AMD EPYC).", "optB86b-vdW relaxation in VASP, 3 runs (3 to 9 atoms): 47 to 207 s each on 8 vCPUs (AMD EPYC).", "optB86b-vdW single point and bands in VASP (9 atoms): 191 s on 16 vCPUs (AMD EPYC).", "LDA relaxation in VASP, 3 runs (3 to 9 atoms): 29 to 239 s each on 8 vCPUs (AMD EPYC).", "LDA single point and bands in VASP (9 atoms): 100 s on 16 vCPUs (AMD EPYC).", "r²SCAN+rVV10 single points with spin in VASP (9 atoms): 728 s on 16 vCPUs (AMD EPYC).", "r²SCAN+rVV10 single points of the layers, together and alone, in VASP (9 atoms): 470 s on 16 vCPUs (AMD EPYC).", "HSE06-D3(BJ) single point in VASP (9 atoms): 2,137 s on 32 vCPUs (AMD EPYC)."]}